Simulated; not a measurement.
{"formula": "Rb2Bi2S3F2", "space_group": "C2/m", "property": "effective masses", "method": {"name": "r²SCAN+rVV10 without spin–orbit coupling or phonons, as the bare bands' conductivity masses, averaged over each edge's carriers at 300 K", "program": "The DFT code and BoltzTraP2 26.3.1", "known_error": "Without spin–orbit coupling, masses in compounds of Tl, Pb, Bi, Po or At can be far off, and in our tests on two lead chalcogenides were about four times the measured ones or more."}, "notes": ["A carrier's mass is the harmonic mean over directions.", "The distance to the next band is the least at one k-point, among the states within 0.1 eV of the edge.", "Spin–orbit coupling on its heavy atoms can change the masses markedly.", "Values are capped at 50 mₑ. A heavier mass is only rough, and the interpolation's noise can make it far too light.", "Coordinates of k are in the reciprocal axes of the conventional cell.", "The remaining notes are on the crystal's structure and ground state.", "Without spin–orbit coupling, the gap in r²SCAN+rVV10 of a compound of Pb, Bi or Po can be far wider than the real one, as it is in PbTe and Bi₂Te₃.", "With spin–orbit coupling a gap in r²SCAN+rVV10 is usually too narrow, so it needn't be nearer the real one than the gap without."], "structure": {"cell": {"a": 13.872, "b": 4.01, "c": 9.614, "beta": 123.61}, "sites": [["Rb", "4i", 0.0872, 0, 0.4032], ["Bi", "4i", 0.3265, 0, 0.9052], ["S", "2a", 0, 0, 0], ["S", "4i", 0.3391, 0, 0.2221], ["F", "4i", 0.3113, 0, 0.6628]], "relaxed_in": "r²SCAN+rVV10", "starting_structure": "a calculated one, made by putting other elements into a structure from the Materials Project or the Crystallography Open Database and relaxing it with the learned potential PET-OMat"}, "values": {"electron_mass_mₑ": 0.34, "electron_masses_by_direction_mₑ": {"along b": 0.15, "along a": 0.48, "normal to the ab plane": "over 50"}, "electron_density_of_states_mass_mₑ": 1.1, "effective_density_of_conduction_states_at_300_K_per_cm3": 2.9e+19, "conduction_bottom_at": "zone-boundary point k = (1, 0, −0.5)", "distance_to_the_next_conduction_band_eV": 0.82, "hole_mass_mₑ": 1.0, "hole_masses_by_direction_mₑ": {"along b": 0.72, "at 10° from a": 0.79, "at 10° from the normal to the ab plane": 3.8}, "hole_density_of_states_mass_mₑ": 1.7, "effective_density_of_valence_states_at_300_K_per_cm3": 5.4e+19, "valence_top_at": "zone-boundary point k = (1, 0, 0)", "distance_to_the_next_valence_band_eV": 0.46}, "ground_state": {"method": "r²SCAN+rVV10", "program": "dft", "energy_above_hull_meV_per_atom": 0, "magnetic_order": "none"}, "notes_on_the_results": {"notes": ["The conduction band comes within 0.02 eV of its bottom at the zone-boundary point k = (1, 0, 0) too.", "Electrons, whose edge lies at the zone-boundary point k = (1, 0, −0.5): 0.15 mₑ along b, 0.48 along a and 200 normal to the ab plane, with a harmonic mean of 0.34. Their band comes within 0.02 eV of that edge at the zone-boundary point k = (1, 0, 0), where the gap counts as direct. Their density-of-states mass, with all bands and valleys, is 1.10 mₑ. At the edge's own wavevector, the next band lies 0.95 eV higher. Among the states within 0.1 eV of the edge, that vertical distance falls to about 0.82 eV."]}, "run_times": {"this_property": ["r²SCAN+rVV10 single point with band energies, 6 runs (9 atoms, 48 k-points): from 6 s (bands at 69 k-points) to 19 s (bands at 286 k-points) on 16 vCPUs, summing to 62 s.", "BoltzTraP2, band interpolation and Boltzmann transport (9 atoms, 3 bands, 652 irreducible k-points): 24 s on 4 vCPUs (AMD EPYC).", "Together these used 18 vCPU-minutes."]}}